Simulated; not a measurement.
{"formula": "Cu2AuAsSe4", "space_group": "I-42m", "property": "Seebeck coefficient against doping and temperature", "of": {"carriers": "holes"}, "method": {"name": "Boltzmann equation at a constant relaxation time, on r²SCAN's bands with spin–orbit coupling", "program": "The DFT code and BoltzTraP2 26.3.1", "known_error": "In our tests on six undoped semimetals at 300 K, it had the wrong sign in four, and missed the measured coefficients by 9 to 177 μV/K. In later tests with the DFT code on ScAs and WSi₂, whose bands overlap by over 1 eV, it had the right signs, and missed their small coefficients by up to 7 μV/K. Our only test on a doped crystal whose bands overlap by over 0.1 eV in r²SCAN was Cu₃SbSe₄, which is really a semiconductor, and there it missed measured coefficients by up to 340 μV/K."}, "notes": ["BoltzTraP2 interpolated the bands from 657 k-points that symmetry leaves distinct, and misses further points near the edges by about 1 meV.", "Each mass is that of one parabolic band with as many holes and the same conductivity or Seebeck coefficient. Those are of the holes alone, and count the undoped crystal's own among them.", "The values without an axis are for grains of all orientations side by side.", "While one sign of carrier conducts, the coefficient depends on how the relaxation time changes with energy, and not on its length. The second set of values has scattering in proportion to the density of states, which in doped crystals missed measurements by more, nearly always falling short, and sometimes had the wrong sign. Among undoped semimetals it had the measured sign in CoSi, NbP, NbAs, TaAs and ScAs, but on r²SCAN's bands not in Fe₂VAl.", "Doping only moves the Fermi level in the static crystal's bands, which is crude at 10²¹ per cm³. Phonon drag and polarons are left out, and whether the crystal can be so doped or so heated isn't calculated.", "The remaining notes are on the crystal's structure and ground state.", "r²SCAN puts Cu's and Ag's filled d levels too high, so such a compound's gap is typically 0.6 to 1.1 eV too narrow, and can close."], "caution": "Some of these results are doubtful; see the notes after them.", "structure": {"cell": {"a": 5.747, "c": 10.959}, "sites": [["Cu", "4d", 0, 0.5, 0.25], ["Au", "2a", 0, 0, 0], ["As", "2b", 0, 0, 0.5], ["Se", "8i", 0.2389, 0.2389, 0.3653]], "relaxed_in": "r²SCAN", "starting_structure": "a calculated one from the Alexandria database"}, "values": {"net_doping_per_cm3": [1e+18, 1e+19, 1e+20, 1e+21], "seebeck_coefficient_microvolt_per_K": {"300 K": [24, 24, 27, 32], "600 K": [36, 36, 41, 60], "900 K": [42, 42, 47, 72]}, "seebeck_coefficient_with_scattering_by_density_of_states_microvolt_per_K": {"300 K": [-2, -2, 0, 4], "600 K": [0, 0, 1, 2], "900 K": [5, 5, 4, 2]}, "seebeck_coefficient_by_axis_microvolt_per_K": {"a": {"300 K": [20, 21, 24, 33], "600 K": [28, 29, 35, 61], "900 K": [32, 32, 38, 71]}, "c": {"300 K": [32, 32, 33, 31], "600 K": [52, 52, 55, 58], "900 K": [65, 66, 68, 75]}}, "conductivity_over_relaxation_time_1e18_per_ohm_m_s": {"300 K": [35, 35, 37, 58], "600 K": [38, 38, 40, 58], "900 K": [44, 44, 45, 60]}, "conductivity_over_relaxation_time_by_axis_1e18_per_ohm_m_s": {"a": {"300 K": [35, 35, 37, 57], "600 K": [39, 40, 41, 59], "900 K": [46, 46, 47, 61]}, "c": {"300 K": [34, 34, 36, 59], "600 K": [36, 36, 38, 58], "900 K": [40, 40, 41, 57]}}, "undoped_seebeck_coefficient_microvolt_per_K": {"300 K": 24, "600 K": 36, "900 K": 42}, "undoped_seebeck_coefficient_with_scattering_by_density_of_states_microvolt_per_K": {"300 K": -2, "600 K": 0, "900 K": 5}, "undoped_seebeck_coefficient_by_axis_microvolt_per_K": {"a": {"300 K": 20, "600 K": 28, "900 K": 32}, "c": {"300 K": 32, "600 K": 52, "900 K": 65}}, "undoped_conductivity_over_relaxation_time_1e18_per_ohm_m_s": {"300 K": 35, "600 K": 38, "900 K": 44}, "undoped_conductivity_over_relaxation_time_by_axis_1e18_per_ohm_m_s": {"a": {"300 K": 35, "600 K": 39, "900 K": 46}, "c": {"300 K": 34, "600 K": 36, "900 K": 40}}, "undoped_carriers_of_each_sign_per_cm3": {"300 K": 3e+20, "600 K": 3.8e+20, "900 K": 5.2e+20}, "fermi_level_below_the_valence_band_top_eV": {"300 K": [0.15, 0.15, 0.16, 0.27], "600 K": [0.14, 0.14, 0.15, 0.26], "900 K": [0.13, 0.13, 0.14, 0.24]}, "conductivity_mass_in_electron_masses": {"300 K": [0.52, 0.52, 0.53, 0.61], "600 K": [0.57, 0.57, 0.58, 0.65], "900 K": [0.65, 0.65, 0.66, 0.73]}, "seebeck_mass_in_electron_masses": {"300 K": [1.5, 1.5, 1.5, 1.7], "600 K": [1.6, 1.6, 1.6, 1.8], "900 K": [1.7, 1.7, 1.8, 1.8]}, "highest_power_factor_over_relaxation_time_1e10_W_per_m_K2_s": {"300 K": 5.9, "600 K": 21, "900 K": 31}, "doping_at_that_power_factor_per_cm3": {"300 K": 1e+21, "600 K": 1e+21, "900 K": 1e+21}, "seebeck_coefficient_at_that_power_factor_microvolt_per_K": {"300 K": 32, "600 K": 60, "900 K": 72}, "overlap_of_these_bands_eV": 0.38}, "ground_state": {"method": "r²SCAN", "program": "dft", "energy_above_hull_meV_per_atom": 67, "magnetic_order": "none"}, "notes_on_the_results": {"notes": ["The undoped crystal's own electrons and holes change the coefficient by 10 μV/K or more up to 10²¹ per cm³ at 300 K, up to 10²¹ at 600 K and up to 10²¹ at 900 K, and the second set's often at heavier doping and lower temperature too. Those values hang on the overlap, and on giving electrons and holes the same relaxation time. r²SCAN can close a real gap.", "The bands have an overlap of 0.38 eV, against an overlap of 0.35 eV without spin–orbit coupling. A narrow gap or an overlap can change much with the method, and these results with it.", "Within 0.3 eV of their top, the valence bands have maxima at a point near k = (0.04, 0, 0.01) (one valley, in one spin–orbit branch), at a point near k = (0.06, 0, 0) (one valley, in one spin–orbit branch, 0.12 eV lower) and at Γ (one valley, in one spin–orbit branch, 0.13 eV lower). Here k is in the reciprocal axes of the conventional cell. Valleys with a barrier of under 15 meV between them count as one. Where the coupling parts the spins, a valley that is named for a point may lie beside it.", "If the real crystal has a gap, even HSE06 may leave it too narrow or closed, since the structure was relaxed without one, which can move the bonds that set it.", "The undoped values hang on the overlap, and the coefficient above all on the assumption that electrons and holes have the same relaxation time. At 300 K the two sets disagree even in its sign, so the bands alone don't settle it.", "The highest power factor is sought among the dopings of 10¹⁷ to 10²¹ per cm³ that give the coefficient the carriers' own sign, and leave the Fermi level within 0.5 eV of the overlap. At 300, 600 and 900 K it is still rising at one of those limits. At 300, 600 and 900 K its coefficient is under 100 μV/K in size, so the carriers' own conduction of heat would leave a poor thermoelectric."]}, "run_times": {"this_property": ["r²SCAN+SOC single point with band energies, 4 runs (8 atoms, 288 k-points): from 31 s (bands at 27 k-points) to 2.8 min (bands at 270 k-points) on 16 vCPUs, summing to 5.5 min.", "BoltzTraP2, band interpolation and Boltzmann transport (8 atoms, 12 bands, 657 irreducible k-points): 20 s on 4 vCPUs (AMD EPYC).", "BoltzTraP2, band interpolation and search for valleys (8 atoms, 12 bands, 657 irreducible k-points): 15 s on 4 vCPUs (AMD EPYC).", "Together these used 91 vCPU-minutes."]}}